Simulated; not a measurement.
{"formula": "Ta3Ga", "space_group": "Cmcm", "property": "electric field gradients and quadrupole couplings", "method": {"name": "r²SCAN", "program": "dft", "known_error": "In our tests on 74 crystals, 83 quadrupole couplings of various elements lay typically 10% from the measured ones, and within 25% four times in five, though small ones can be far off."}, "notes": ["The gradients are for atoms at rest. Vzz is the tensor's principal value of largest size. A coupling is the size of eQVzz/h, for the isotope's tabulated quadrupole moment Q (Stone, IAEA, INDC(NDS)-0833, 2021). A site's number counts its element's sites in the structure's order.", "Spin–orbit coupling is left out, which can move the gradients at and beside Ta. In our tests it moved some heavy elements' by next to nothing, and Bi's in Bi₂Se₃ by over half."], "caution": "Some of these results are doubtful; see the notes after them.", "structure": {"cell": {"a": 6.201, "b": 9.487, "c": 4.65}, "sites": [["Ta", "4c", 0, 0.1327, 0.25], ["Ta", "8g", 0.2385, 0.3919, 0.25], ["Ga", "4c", 0, 0.6574, 0.25]], "relaxed_in": "r²SCAN", "starting_structure": "a calculated one from the Alexandria database"}, "values": {"sites": {"Ta1": {"Vzz_1e21_V_per_m2": 8.96, "asymmetry": 0.04, "isotope": "181Ta", "quadrupole_coupling_size_MHz": 687, "highest_NQR_line_MHz": 147}, "Ta2": {"Vzz_1e21_V_per_m2": 21.2, "asymmetry": 0.87, "isotope": "181Ta", "quadrupole_coupling_size_MHz": 1628, "highest_NQR_line_MHz": 320}, "Ga": {"Vzz_1e21_V_per_m2": -1.77, "asymmetry": 0.38, "Vzz_axis": "along c", "isotope": "69Ga", "quadrupole_coupling_size_MHz": 7.31, "highest_NQR_line_MHz": 3.75}}}, "ground_state": {"method": "r²SCAN", "program": "dft", "energy_above_hull_meV_per_atom": 49, "magnetic_order": "none"}, "notes_on_the_results": {"notes": ["By Löwdin's projections, Ga's p orbital along the axis of Vzz holds 0.93 electrons, and the two across it 0.89 each on average. These counts move charge from anions to cations, so they compare only between sites with like neighbours, and to about 0.03 electron. In our tests an imbalance of under 0.2 electron followed the gradient poorly.", "At Ta1 and Ta2, a coarser mesh of k-points may change the gradient by up to a quarter, or by 0.04 × 10²¹ V/m² where it is small.", "Where the asymmetry is near 1, Vzz's sign and axis say little.", "The remaining notes are on the crystal's structure and ground state.", "Learned potentials relaxed some other structures of this formula and put them higher, and DFT didn't calculate them, so one may still be lower."]}, "run_times": {"this_property": ["r²SCAN single point with electric field gradients, 2 runs (8 atoms): 9 s (1,408 k-points) and 19 s (3,042 k-points) on 16 vCPUs (AMD EPYC).", "r²SCAN single point (8 atoms, 672 k-points): 26 s on 4 vCPUs (AMD EPYC).", "Together these used 9.2 vCPU-minutes."]}}